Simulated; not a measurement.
{"formula": "VFeIrPt", "space_group": "Pmmm", "property": "relaxed structure and formation energy", "method": {"name": "r²SCAN", "program": "dft", "known_error": "On magnetic metals in our tests, it missed measured formation enthalpies by 0.08 eV per atom and volumes by 2% on average. Its competing phases and elements may have used any of our builds. Put on one zero, their energies agreed within 0.13 meV per atom in nine of ten, but about one magnetic run in fifty ended in another state."}, "notes": ["A learned potential took the relaxation's first steps, and DFT finished it. No distortion of lower symmetry was looked for, except any that an order of spins or orbitals brings, so the crystal may be unstable against one.", "The values with spin–orbit coupling rest on a further run, with no atom moved and the spins started along c. All the others leave it out.", "The hull is built from a list of measured and predicted phases of these elements, in the same method. Most of those were relaxed by a learned potential and then loosely by DFT, which in a few left the potential's cell as it was.", "In our tests the cohesive energies of 22 transition metals missed by 0.4 eV per atom on average, and a compound carries its elements' errors in proportion.", "The states at the Fermi level are averaged over about 0.1 eV.", "Our list of phases has no other structure of this formula, so none was compared.", "r²SCAN puts the magnetic metals Cr, Fe and Co too low in energy beside many of their compounds, so one that has been made can seem unstable, most of all where that element is among its competing phases. In our tests, the formation energies of CoSb, Co₂P, Zr₂Co, HfCo₂, FeGe, FeSi and Cr₃Si lay about 0.1 to 0.2 eV per atom above measured ones, but those of Pt's alloys with Cr or Fe (CrPt₃, FePt, FePt₃ and Fe₃Pt) lay about as far below.", "r²SCAN can give a metal moments that are too large, or that the real one lacks, and can choose the wrong order."], "values": {"formation_energy_eV_per_atom": -0.485, "energy_above_hull_meV_per_atom": 11, "cohesive_energy_eV_per_atom": 6.02, "band_gap_eV": 0.0, "states_at_fermi_level_per_eV_per_atom": 0.49, "unenhanced_sommerfeld_coefficient_mJ_per_K2_per_mol_of_atoms": 1.16, "density_g_per_cm3": 14.91, "volume_Å3_per_atom": 13.75, "magnetic_order": "ferrimagnetic", "kind_of_order_is_decided_in_this_method": true, "net_moment_μB_per_formula_unit": 1.73, "formation_energy_with_spin_orbit_eV_per_atom": -0.478, "band_gap_with_spin_orbit_eV": 0.0, "states_at_fermi_level_with_spin_orbit_per_eV_per_atom": 0.49, "dimensions_of_bonding": 3, "is_polar": false, "nearest_neighbours_Å": {"Fe–Pt": 2.66, "V–Ir": 2.66}, "neighbours": {"V": "4 Ir at 2.66 Å, 4 Pt at 2.68 Å and 4 Fe at 2.73 Å [cuboctahedron]", "Fe": "4 Pt at 2.66 Å, 4 Ir at 2.68 Å and 4 V at 2.73 Å [cuboctahedron]", "Ir": "4 V at 2.66 Å, 4 Fe at 2.68 Å and 4 Pt at 2.73 Å [cuboctahedron]", "Pt": "4 Fe at 2.66 Å, 4 V at 2.68 Å and 4 Ir at 2.73 Å [cuboctahedron]"}, "shortest_distances_of_other_pairs_Å": {"V–V": 3.69, "Fe–Fe": 3.69, "Ir–Ir": 3.69, "Pt–Pt": 3.69}, "lowest_mixture_of_other_formulas": [{"formula": "VFePt2", "space_group": "Pmmn", "share_of_atoms": 0.5, "formation_energy_eV_per_atom": -0.55, "structure_is_by_analogy": true}, {"formula": "Fe3Ir", "space_group": "P4/mmm", "share_of_atoms": 0.167, "formation_energy_eV_per_atom": -0.164, "structure_is_by_analogy": true}, {"formula": "VIr", "space_group": "Cmmm", "share_of_atoms": 0.167, "formation_energy_eV_per_atom": -0.605, "structure_is_from": "the Materials Project"}, {"formula": "VIr3", "space_group": "P6_3/mmc", "share_of_atoms": 0.167, "formation_energy_eV_per_atom": -0.554, "structure_is_from": "the Materials Project"}], "energy_above_that_mixture_meV_per_atom": 11}, "structure": {"cell": {"a": 3.693, "b": 3.824, "c": 3.896}, "sites": [["V", "1a", 0, 0, 0], ["Fe", "1g", 0, 0.5, 0.5], ["Ir", "1f", 0.5, 0.5, 0], ["Pt", "1d", 0.5, 0, 0.5]], "relaxed_in": "r²SCAN", "before_relaxation": {"source": "a calculated one from the Alexandria database", "space_group": "Pmmm", "cell": {"a": 3.727, "b": 3.824, "c": 3.879}, "sites": [["V", "1a", 0, 0, 0], ["Fe", "1g", 0, 0.5, 0.5], ["Ir", "1f", 0.5, 0.5, 0], ["Pt", "1d", 0.5, 0, 0.5]]}}, "notes_on_the_results": {"notes": ["The formation energy is relative to bcc V, ferromagnetic bcc Fe, fcc Ir and fcc Pt.", "The VIr₃ in the mixture lies 19 meV per atom below a measured form, which is in space group Pm-3m (COD 1538096)."]}, "run_times": {"relaxation_and_ground_state": ["The learned potential PET-OMat, first guess at the structure, which DFT may not use (4 atoms): 7 s on 4 vCPUs (AMD EPYC).", "r²SCAN single point (4 atoms, 144 k-points, spin-polarised): 16 s on 4 vCPUs (AMD EPYC).", "r²SCAN single point (8 atoms, 400 k-points, spin-polarised, light settings): 18 s on 16 vCPUs (AMD EPYC).", "r²SCAN relaxation, 3 runs (spin-polarised): from 11 s (4 atoms, 686 k-points, 6 steps) to 26 s (4 atoms, 3,744 k-points, 5 steps) on 16 vCPUs (AMD EPYC), summing to 59 s.", "r²SCAN single point, 15 runs (light settings): from 8 s (4 atoms, 784 k-points) to 30 s (8 atoms, 448 k-points, spin-polarised) on 4 vCPUs (AMD EPYC), summing to 4.0 min.", "r²SCAN single point, 2 runs (8 atoms, spin-polarised): 10 s (432 k-points, light settings) and 21 s (810 k-points) on 16 vCPUs (AMD EPYC).", "r²SCAN single point with band energies (4 atoms, 3,744 k-points, bands at 618 k-points, spin-polarised): 16 s on 16 vCPUs (AMD EPYC).", "r²SCAN single point with density of states (4 atoms, 2,662 k-points, spin-polarised): 14 s on 16 vCPUs (AMD EPYC).", "r²SCAN+SOC single point with density of states (4 atoms, 2,662 k-points): 25 s on 16 vCPUs (AMD EPYC).", "Together these used 61 vCPU-minutes."]}}